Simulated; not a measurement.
{"formula": "UNi4Sn", "space_group": "F-43m", "property": "Bader charges", "method": {"name": "r²SCAN, with Bader's analysis of the density", "program": "our DFT code", "known_error": "In our tests on over 100 crystals, our DFT code's and VASP's mean charges of an element differed by 0.01 e in the median, and by about 0.3 e at most, in perchlorates, where our DFT code's match a calculation with all the electrons."}, "notes": ["A Bader charge is not an oxidation state: in a salt it's usually smaller, and in an alloy it also counts how the atoms share the space.", "Our own script averages the atoms' charges, and gives any maximum of the density on a bond between two like atoms of a non-metal or metalloid to those atoms.", "Electrons between the atoms, as in an electride, count as an atom's unless the density has a maximum there.", "The values leave out spin–orbit coupling.", "The remaining notes are on the crystal's structure and ground state.", "A partly filled 5f shell has several states in r²SCAN, and a calculation can end in one that is up to 0.1 eV per atom above the lowest, with another gap and another ranking of the magnetic orders. In our tests, r²SCAN's volumes for metals with moments on uranium ran from 4% too small to 7% too large.", "DFT can miss strong correlation in the 5f bands of uranium, so the real states at the Fermi level may be quite different.", "r²SCAN can give a metal moments that are too large, or that the real one lacks, and can choose the wrong order."], "caution": "The crystal's structure or ground state is in some doubt; see the notes after the results.", "values": {"mean_charges_e": {"U": 1.28, "Ni": -0.35, "Sn": 0.13}, "mean_basin_volumes_Å3": {"U": 18.6, "Ni": 12.4, "Sn": 18.0}}, "structure": {"cell": {"a": 7.012}, "sites": [["U", "4a", 0, 0, 0], ["Ni", "16e", 0.6241, 0.6241, 0.6241], ["Sn", "4c", 0.25, 0.25, 0.25]], "relaxed_in": "r²SCAN", "starting_structure": "a calculated one from the Materials Project"}, "ground_state": {"method": "r²SCAN", "program": "our DFT code", "energy_above_hull_meV_per_atom": 31, "magnetic_order": "antiferromagnetic", "kind_of_order_is_decided_in_this_method": false}, "notes_on_the_results": {"notes": ["The remaining notes are on the crystal's structure and ground state.", "The ground state's moments on uranium are the spins alone, without the orbital moments that spin–orbit coupling brings. The real moments on uranium, and their order, may be quite different, and in many such metals they vanish.", "The magnetic order is undecided, since the lowest states are too close to rank with confidence.", "In its magnetic order, a distortion strains the crystal by up to 0.4%, which is averaged out in the structure that is given."]}, "run_times": {"this_property": ["Our DFT code, r²SCAN single point with Bader charges (12 atoms, 512 k-points, spin-polarised): 45 s on 16 vCPUs (AMD EPYC)."]}}